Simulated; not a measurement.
{"formula": "C28H32NiP2S2", "space_group": "P-1", "property": "effective masses", "method": {"name": "r²SCAN+rVV10 without spin–orbit coupling or phonons, as the bare bands' conductivity masses, averaged over each edge's carriers at 300 K", "program": "The DFT code and BoltzTraP2 26.3.1"}, "notes": ["A carrier's mass is the harmonic mean over directions.", "The distance to the next band is the least at one k-point, among the states within 0.1 eV of the edge.", "A density-of-states mass gives the effective density of states at 300 K, and can lie under the conductivity mass where a band isn't parabolic.", "Values are capped at 50 mₑ. A heavier mass is only rough, and the interpolation's noise can make it far too light.", "Coordinates of k are in the reciprocal axes of the conventional cell.", "The remaining notes are on the crystal's structure and ground state.", "In a crystal of molecules, the gap in r²SCAN+rVV10 was typically 35 to 45% narrower than by G₀W₀ in our tests."], "caution": "Some of these results are doubtful; see the notes after them.", "structure": {"cell": {"a": 7.936, "b": 8.811, "c": 9.91, "alpha": 89.91, "beta": 110.73, "gamma": 101.73}, "sites": [["Ni", "1a", 0, 0, 0], ["C", "2i", 0.051, 0.0847, 0.6693], ["C", "2i", 0.0606, 0.689, 0.6652], ["C", "2i", 0.1048, 0.7693, 0.7996], ["C", "2i", 0.1787, 0.7789, 0.2314], ["C", "2i", 0.1927, 0.6271, 0.2061], ["C", "2i", 0.198, 0.6713, 0.6141], ["C", "2i", 0.2181, 0.3343, 0.882], ["C", "2i", 0.2914, 0.8266, 0.8839], ["C", "2i", 0.3376, 0.8889, 0.3112], ["C", "2i", 0.3626, 0.5854, 0.2638], ["C", "2i", 0.3827, 0.7332, 0.6962], ["C", "2i", 0.4279, 0.8095, 0.8312], ["C", "2i", 0.4808, 0.3057, 0.6537], ["C", "2i", 0.4933, 0.1533, 0.6311], ["P", "2i", 0.038, 0.1574, 0.8362], ["H", "2i", 0.0397, 0.176, 0.5942], ["H", "2i", 0.0606, 0.016, 0.3793], ["H", "2i", 0.0837, 0.3561, 0.3998], ["H", "2i", 0.0723, 0.5398, 0.1428], ["H", "2i", 0.1816, 0.0494, 0.6925], ["H", "2i", 0.1608, 0.6127, 0.508], ["H", "2i", 0.1883, 0.4104, 0.7932], ["H", "2i", 0.2292, 0.3959, 0.9809], ["H", "2i", 0.3279, 0.8851, 0.9899], ["H", "2i", 0.3493, 0.3028, 0.8971], ["H", "2i", 0.329, 1.0085, 0.327], ["H", "2i", 0.3712, 0.4669, 0.2441], ["H", "2i", 0.3492, 0.3398, 0.6089], ["H", "2i", 0.3722, 0.066, 0.5693], ["H", "2i", 0.4281, 0.1423, 0.1044], ["H", "2i", 0.4897, 0.7235, 0.6547], ["S", "2i", 0.0772, 0.2087, 0.1459]], "relaxed_in": "r²SCAN+rVV10", "starting_structure": "a measured one from the Crystallography Open Database"}, "values": {"electron_mass_mₑ": 12, "electron_masses_by_direction_mₑ": {"at 10° from [01−1]": 8.4, "at 8° from [011]": 12, "at 10° from the normal to the bc plane": 27}, "electron_density_of_states_mass_mₑ": 8.9, "effective_density_of_conduction_states_at_300_K_per_cm3": 6.7e+20, "conduction_bottom_at": "Γ", "distance_to_the_next_conduction_band_eV": 0.4, "hole_mass_mₑ": "over 50", "hole_masses_by_direction_mₑ": {"at 8° from the normal to the ac plane": "over 50", "at 12° from c": "over 50", "at 16° from the normal to the bc plane": "over 50"}, "hole_density_of_states_mass_mₑ": 18, "effective_density_of_valence_states_at_300_K_per_cm3": 2e+21, "valence_top_at": "zone-boundary point k = (0.5, 0, 0)", "distance_to_the_next_valence_band_eV": 0.38}, "ground_state": {"method": "r²SCAN+rVV10", "program": "dft", "energy_above_hull_meV_per_atom": 132, "magnetic_order": "none"}, "notes_on_the_results": {"notes": ["The valence band comes within 0.02 eV of its top at Γ too.", "Holes, whose edge lies at the zone-boundary point k = (0.5, 0, 0): 81 mₑ at 8° from the normal to the ac plane, 210 at 12° from c and 250 at 16° from the normal to the bc plane, with a harmonic mean of 140. Their band comes within 0.02 eV of that edge at Γ, where the gap counts as direct. Their density-of-states mass, with all bands and valleys, is 18.4 mₑ. At the edge's own wavevector, the next band lies 0.41 eV lower. Among the states within 0.1 eV of the edge, that vertical distance falls to about 0.38 eV.", "HSE06 puts the conduction bottom at zone-boundary point k = (0, 0, 0.5), so the electrons' masses may differ from these.", "HSE06 puts the valence top at zone-boundary point k = (0, 0, 0.5), so the holes' masses may differ from these."], "on_the_method": {"known_error": "We have no test on crystals of molecules or on bands as narrow as its electrons' and holes', whose masses depend strongly on the functional, and whose real carriers often hop as small polarons."}}, "run_times": {"this_property": ["r²SCAN+rVV10 single point with band energies, 5 runs (65 atoms, 18 k-points): from 11 s (bands at 2 k-points) to 43 s (bands at 320 k-points) on 16 vCPUs, summing to 2.5 min.", "BoltzTraP2, band interpolation and Boltzmann transport (65 atoms, 5 bands, 170 irreducible k-points): 3 s on 4 vCPUs (AMD EPYC).", "Together these used 41 vCPU-minutes."]}}